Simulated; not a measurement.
{"formula": "La4Ni3Zn", "space_group": "Pmm2", "property": "Bader charges", "method": {"name": "r²SCAN, with Bader's analysis of the density", "program": "our DFT code", "known_error": "In our tests on over 100 crystals, our DFT code's and VASP's mean charges of an element differed by 0.01 e in the median, and by about 0.3 e at most, in perchlorates, where our DFT code's match a calculation with all the electrons."}, "notes": ["Sites are numbered by element in the order of the structure's list, and are given only where an element's atoms differ by 0.05 e or more.", "A Bader charge is not an oxidation state: in a salt it's usually smaller, and in an alloy it also counts how the atoms share the space.", "Our own script averages the atoms' charges, and gives any maximum of the density on a bond between two like atoms of a non-metal or metalloid to those atoms.", "Electrons between the atoms, as in an electride, count as an atom's unless the density has a maximum there."], "structure": {"cell": {"a": 3.917, "b": 4.528, "c": 10.812}, "sites": [["La", "1a", 0, 0, 0], ["La", "1b", 0, 0.5, 0.291], ["La", "1c", 0.5, 0, 0.5055], ["La", "1d", 0.5, 0.5, 0.7614], ["Ni", "1a", 0, 0, 0.6974], ["Ni", "1b", 0, 0.5, 0.5656], ["Ni", "1c", 0.5, 0, 0.1999], ["Zn", "1d", 0.5, 0.5, 0.0764]], "relaxed_in": "r²SCAN", "starting_structure": "a calculated one from the Alexandria database"}, "values": {"mean_charges_e": {"La": 1.12, "Ni": -1.18, "Zn": -0.94}, "charges_of_unlike_sites_e": {"Ni1": -1.16, "Ni2": -1.15, "Ni3": -1.23}, "mean_basin_volumes_Å3": {"La": 25.3, "Ni": 22.3, "Zn": 23.5}}, "ground_state": {"method": "r²SCAN", "program": "our DFT code", "energy_above_hull_meV_per_atom": 21, "magnetic_order": "none"}, "run_times": {"this_property": ["Our DFT code, r²SCAN single point with Bader charges (8 atoms, 480 k-points): 1.8 min on 4 vCPUs (AMD EPYC)."]}}